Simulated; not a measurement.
{"formula": "AuInS2", "space_group": "Ibam", "property": "one free layer's structure and bands, and the energy to peel it off the crystal", "method": {"name": "r²SCAN+rVV10, with HSE06 for the gap that is marked so", "program": "dft", "known_error": "In our tests its exfoliation energies lay within the wide scatter of measurements for three crystals and 35% under the one measurement for a fourth, the gaps of 11 monolayers were on average a fifth narrower than tunnelling spectra give on a substrate (which itself narrows them), and the ionisation energies of three dichalcogenides were within 0.15 eV of the usual values on a substrate, so that with the narrow gaps their affinities came out 0.4 to 0.6 eV too large, while wide-gap BN's ionisation energy was 1.5 eV too small. Those tests were all without HSE06."}, "notes": ["Energies are for each Å² that the layer has in the crystal.", "The layer's other figures leave out spin–orbit coupling.", "The layer was relaxed with about 14 Å of vacuum between its images, keeping its symmetry, and wasn't tested for distortions or unstable vibrations. Its cell is converged to about 0.3% by its stress, with any steps made between relaxations in fixed cells.", "The space group and the ground state are the bulk crystal's, as are the sizes of the errors in the later notes, though their warnings about the method hold for the layer too.", "The remaining notes are on the crystal's structure and ground state.", "The gap in r²SCAN+rVV10 is typically 20 to 30% too narrow, by our tests."], "caution": "Some of these results are doubtful; see the notes after them.", "structure": {"free_layer": {"layer_group_in_its_standard_setting": "pmaa", "cell": {"a": 6.17, "b": 6.681, "gamma": 90.0}, "columns": ["element", "x", "y", "height_Å"], "atoms": [["Au", 0.0, 0.0, 0.0], ["Au", 0.0, 0.5, 0.0], ["In", 0.5, 0.25, 0.0], ["In", 0.5, 0.75, 0.0], ["S", 0.2982, 0.0, -1.396], ["S", 0.7018, 0.5, -1.396], ["S", 0.2982, 0.5, 1.396], ["S", 0.7018, 0.0, 1.396]], "relaxed_in": "r²SCAN+rVV10"}, "bulk_crystal": {"cell": {"a": 6.471, "b": 8.847, "c": 6.653}, "sites": [["Au", "4c", 0, 0, 0], ["In", "4b", 0.5, 0, 0.25], ["S", "8j", 0.2056, 0.351, 0]], "relaxed_in": "r²SCAN+rVV10", "starting_structure": "a calculated one from the Alexandria database"}}, "values": {"exfoliation_energy_meV_per_Å2": 23.0, "exfoliation_energy_meV_per_atom": 124, "layer_band_gap_eV": 2.99, "layer_gap_is_direct": true, "layer_valence_top_at": "Γ", "layer_conduction_bottom_at": "Γ", "layer_band_gap_hse06_eV": 3.65, "layer_band_gap_with_spin_orbit_eV": 2.78, "layer_ionisation_energy_eV": 6.33, "layer_electron_affinity_eV": 3.34, "layer_magnetic_order": "none", "layer_thickness_between_outermost_nuclei_Å": 2.79, "layer_strain_when_freed_percent": {"least": -4.7, "greatest": 0.4}, "layer_spacing_in_the_crystal_Å": 4.42, "shortest_contact_between_layers_Å": 3.38}, "ground_state": {"method": "r²SCAN+rVV10", "program": "dft", "energy_above_hull_meV_per_atom": 29, "magnetic_order": "none"}, "notes_on_the_results": {"notes": ["Where the edges lie is less sure than the gap, since other valleys may come close.", "In HSE06, by the DFT code, at the same positions and without spin–orbit coupling, the layer's gap is 3.65 eV, direct or nearly so. The crystal's gap in HSE06 is 2.31 eV.", "In the DFT code's r²SCAN+rVV10, the layer's gap is 2.78 eV with spin–orbit coupling and 2.99 eV without.", "The shortest contact between the crystal's layers is Au–S, which may be partly a chemical bond, unlike those in the van der Waals crystals of our tests.", "The remaining notes are on the crystal's structure and ground state.", "The crystal lies 29 meV per atom above another structure of this formula, one from OQMD in space group R-3m."]}, "run_times": {"this_property": ["r²SCAN+rVV10 single point, 8 runs (8 atoms): from 11 s (96 k-points) to 19 s (16 k-points, cell with vacuum) on 4 vCPUs (AMD EPYC), summing to 2.0 min.", "r²SCAN+rVV10 relaxation in a fixed cell, 6 runs (8 atoms, 16 k-points, cell with vacuum): from 19 s to 24 s (both of those: 5 steps) on 4 vCPUs (AMD EPYC), summing to 2.2 min.", "r²SCAN+rVV10 single point with band energies, 2 runs (8 atoms, 16 k-points, bands at 36 k-points, cell with vacuum): 10 s each on 16 vCPUs (AMD EPYC).", "r²SCAN+rVV10 single point with band energies, 2 runs (8 atoms, 16 k-points, bands at 8 k-points, cell with vacuum): 17 to 18 s each on 4 vCPUs (AMD EPYC).", "HSE06 single point with band energies (8 atoms, 18 k-points, bands at 2 k-points): 18 s on 32 vCPUs (AMD EPYC).", "HSE06 single point with band energies (8 atoms, 48 k-points, bands at 2 k-points): 13 s on 16 vCPUs (AMD EPYC).", "r²SCAN+rVV10+SOC single point with band energies, 2 runs (8 atoms, 12 k-points, cell with vacuum): 12 s (with a search for the band edges over many further k-points) and 14 s (bands at 11 k-points) on 16 vCPUs (AMD EPYC).", "Together these used 45 vCPU-minutes."]}}